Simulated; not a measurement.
{"formula": "Ba2CoNpO6", "space_group": "Fm-3m", "property": "Bader charges", "method": {"name": "r²SCAN+U (U = 2.3 eV on Co and 1 eV on Np), with Bader's analysis of the density", "program": "our DFT code", "known_error": "In our tests on over 100 crystals, our DFT code's and VASP's mean charges of an element differed by 0.01 e in the median, and by about 0.3 e at most, in perchlorates, where our DFT code's match a calculation with all the electrons."}, "notes": ["A Bader charge is not an oxidation state: in a salt it's usually smaller, and in an alloy it also counts how the atoms share the space.", "Our own script averages the atoms' charges, and gives any maximum of the density on a bond between two like atoms of a non-metal or metalloid to those atoms.", "The values leave out spin–orbit coupling.", "The remaining notes are on the crystal's structure and ground state.", "The ground state's moments on neptunium are the spins alone, without the orbital moments that spin–orbit coupling brings. The real moments on neptunium, and their order, may be quite different, or they may vanish.", "In our tests on oxides, the gap in r²SCAN with a U missed measured ones by 0.5 eV on average, and was about as often too wide as too narrow.", "With spin–orbit coupling a gap in r²SCAN+U is usually too narrow, so it needn't be nearer the real one than the gap without.", "r²SCAN+U can choose the wrong magnetic order, or give one to a crystal that really has none."], "structure": {"cell": {"a": 8.348}, "sites": [["Ba", "8c", 0.25, 0.25, 0.25], ["Co", "4a", 0, 0, 0], ["Np", "4b", 0.5, 0.5, 0.5], ["O", "24e", 0.2521, 0, 0]], "relaxed_in": "r²SCAN+U (U = 2.3 eV on Co and 1 eV on Np)", "starting_structure": "a calculated one from the Alexandria database"}, "values": {"mean_charges_e": {"Ba": 1.6, "Co": 1.44, "Np": 2.71, "O": -1.22}, "mean_basin_volumes_Å3": {"Ba": 22.3, "Co": 9.0, "Np": 13.4, "O": 13.1}}, "ground_state": {"method": "r²SCAN+U", "program": "our DFT code", "energy_above_hull_meV_per_atom": 0, "magnetic_order": "ferromagnetic"}, "run_times": {"this_property": ["Our DFT code, r²SCAN+U single point with Bader charges (10 atoms, 320 k-points, spin-polarised): 46 s on 4 vCPUs (Intel Xeon)."]}}